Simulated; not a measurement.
{"formula": "SrMg2Si2", "space_group": "P2_1/m", "property": "relaxed structure and formation energy", "method": {"name": "r²SCAN", "program": "dft", "known_error": "On alloys and other crystals with few anions or none in our tests, it missed measured formation enthalpies by 0.05 eV per atom and volumes by 1.5% on average. Its competing phases and elements may have used any of our builds. Put on one zero, their energies agreed within 0.13 meV per atom in nine of ten, but about one magnetic run in fifty ended in another state."}, "notes": ["A learned potential took the relaxation's first steps, and DFT finished it. No distortion of lower symmetry was looked for, except any that an order of spins or orbitals brings, so the crystal may be unstable against one.", "The hull is built from a list of measured and predicted phases of these elements, in the same method. Most of those were relaxed by a learned potential and then loosely by DFT, which in a few left the potential's cell as it was.", "The states at the Fermi level are averaged over about 0.1 eV.", "A label such as Mg1 counts that element's sites, in the structure's order.", "The formation energy is relative to fcc Sr (ferromagnetic in r²SCAN, unlike the real metal; the moments lower that metal by about 8 meV per Sr atom), hcp Mg and diamond Si."], "values": {"formation_energy_eV_per_atom": -0.338, "energy_above_hull_meV_per_atom": 44, "cohesive_energy_eV_per_atom": 3.25, "band_gap_eV": 0.0, "states_at_fermi_level_per_eV_per_atom": 0.15, "unenhanced_sommerfeld_coefficient_mJ_per_K2_per_mol_of_atoms": 0.35, "density_g_per_cm3": 2.79, "volume_Å3_per_atom": 22.87, "magnetic_order": "none", "dimensions_of_bonding": 3, "is_polar": false, "nearest_neighbours_Å": {"Si–Si": 2.54, "Mg–Si": 2.64, "Sr–Si": 3.26}, "neighbours": {"Sr": "7 Si at 3.26 to 3.52 Å and 8 Mg at 3.49 to 3.64 Å", "Mg1": "5 Si at 2.64 to 2.84 Å and 4 Sr (2 at 3.49 and 2 at 3.55 Å)", "Mg2": "4 Si (2 at 2.70 and 2 at 2.81 Å), 4 Mg (2 at 3.18 and 2 at 3.20 Å) and 4 Sr (2 at 3.52, 1 at 3.60 and 1 at 3.64 Å)", "Si1": "5 Mg (1 at 2.67, 2 at 2.70 and 2 at 2.81 Å) and 4 Sr (2 at 3.37 and 2 at 3.42 Å)", "Si2": "2 Si at 2.54 Å, 4 Mg (1 at 2.64, 1 at 2.66 and 2 at 2.84 Å) and 3 Sr (1 at 3.26 and 2 at 3.52 Å)"}, "lowest_mixture_of_other_formulas": [{"formula": "Sr2Mg3Si4", "space_group": "C2/m", "share_of_atoms": 0.5, "formation_energy_eV_per_atom": -0.392, "structure_is_by_analogy": true}, {"formula": "Sr5Mg18Si13", "space_group": "P-62m", "share_of_atoms": 0.4, "formation_energy_eV_per_atom": -0.333, "structure_is_by_analogy": true}, {"formula": "SrMgSi", "space_group": "P4/nmm", "share_of_atoms": 0.1, "formation_energy_eV_per_atom": -0.477, "structure_is_by_analogy": true}], "energy_above_that_mixture_meV_per_atom": 39}, "structure": {"cell": {"a": 4.652, "b": 4.362, "c": 11.305, "beta": 94.56}, "sites": [["Sr", "2e", 0.1957, 0.25, 0.2546], ["Mg", "2e", 0.3405, 0.25, 0.8776], ["Mg", "2e", 0.749, 0.25, 0.5007], ["Si", "2e", 0.2766, 0.25, 0.641], ["Si", "2e", 0.8602, 0.25, 0.9902]], "relaxed_in": "r²SCAN", "before_relaxation": {"source": "a calculated one from the Alexandria database", "space_group": "P2_1/m", "cell": {"a": 4.662, "b": 4.33, "c": 11.407, "beta": 94.25}, "sites": [["Sr", "2e", 0.1964, 0.25, 0.2543], ["Mg", "2e", 0.3374, 0.25, 0.8748], ["Mg", "2e", 0.7494, 0.25, 0.5014], ["Si", "2e", 0.2748, 0.25, 0.641], ["Si", "2e", 0.8524, 0.25, 0.9899]]}}, "notes_on_the_results": {"notes": ["The crystal lies 44 meV per atom above another structure of this formula, one built by analogy with a form of BaMg₂Si₂, in space group I4/mmm. That structure has a formation energy of −0.382 eV per atom and 22.6 Å³ per atom, and is listed with 5 atoms in its primitive cell. On its own mesh of k-points, that structure's gap is zero in r²SCAN.", "No moments survive from a start with parallel spins.", "It has no gap, as the valence and conduction bands overlap, by at least 0.54 eV."]}, "run_times": {"relaxation_and_ground_state": ["The learned potential PET-MAD, first guess at the structure, which DFT may not use (10 atoms): 12 s on 4 vCPUs (AMD EPYC).", "r²SCAN single point, 2 runs (10 atoms): 6 s (144 k-points, light settings) and 7 s (50 k-points, spin-polarised) on 4 vCPUs (AMD EPYC).", "r²SCAN single point, 2 runs (10 atoms): 7 s (144 k-points, spin-polarised, light settings) and 8 s (384 k-points) on 16 vCPUs (Intel Xeon).", "r²SCAN relaxation (10 atoms, 168 k-points, 5 steps): 10 s on 16 vCPUs (Intel Xeon).", "r²SCAN single point with band energies, 3 runs (10 atoms, 196 k-points): from 8 s (bands at 48 k-points) to 13 s (bands at 288 k-points) on 16 vCPUs, summing to 30 s.", "Together these used 16 vCPU-minutes."]}}